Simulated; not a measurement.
{"formula": "LiNbO3", "space_group": "R3c", "property": "point defect", "of": {"defect": "F on O's site"}, "method": {"name": "HSE06 supercell at one k-point, with the atoms relaxed from where r²SCAN left them after a search in PBEsol, and corrected for its size, with r²SCAN's changes of energy in a larger supercell of 190 atoms", "program": "VASP 6.6.1, with our DFT code for the band gap and the permittivities, and pydefect 0.10.1 for the correction", "known_error": "Twenty donors' levels were 0.13 eV from measured ones on average, but the eight deeper than 0.1 eV were 0.3 off and the worst 1.2; those tests had no larger supercell and no relaxation in the hybrid."}, "notes": ["Charges from +1 to −1 were calculated, in a supercell of 80 atoms whose images lie 10.3 Å apart. There, at one mean-value k-point, away from Γ, VASP relaxed twelve defect structures with PBEsol, and then, with r²SCAN, the best at each charge that the defect held. A relaxation stops, often at its first step in the second functional, once it is predicted to gain under 4 meV more in the first or 8 meV in the second, and that gain is counted. One that runs out of steps may have up to 50 meV left. The size correction (after Kumagai and Oba) uses a static permittivity of 24 to 39 by axis.", "Only the nearest neighbours are listed, so longer bonds may be left out.", "In such a compound of Nb, HSE06's gap may be too wide as well as too narrow, and the levels' depths err with it.", "The remaining notes are on the crystal's structure and ground state.", "In a wide-gap oxide of Ti, V, Nb, Ta, Mo or W, the gap in r²SCAN is typically 0 to 15% below the measured edge of absorption, by our tests."], "structure": {"cell": {"a": 5.137, "c": 13.885}, "sites": [["Li", "6a", 0, 0, 0], ["Nb", "6a", 0, 0, 0.2178], ["O", "18b", 0.0448, 0.3436, 0.2808]], "relaxed_in": "r²SCAN", "starting_structure": "a measured one from the Crystallography Open Database"}, "values": {"host_band_gap_eV": 5.12, "stable_charges": [1, 0], "further_charges_may_be_stable": true, "transition_levels": [{"charges": "+1/0", "above_valence_band_eV": 4.32, "below_conduction_band_eV": 0.8}], "capture_of_a_carrier": {"charge_before": 0, "captures": "hole", "zero_phonon_line_eV": 4.32, "relaxation_energy_eV": 0.86, "mean_phonon_energy_meV": 91, "huang_rhys_factor": 9.4, "classical_barrier_to_nonradiative_capture_eV": 3.49, "emission_peak_if_radiative_eV": 3.46, "emission_width_at_300_K_eV": 0.68}}, "ground_state": {"method": "r²SCAN", "program": "our DFT code", "energy_above_hull_meV_per_atom": 0, "magnetic_order": "none"}, "notes_on_the_results": {"notes": ["VASP then relaxed the perfect cell and two of the defect's structures in HSE06, on the same lattice. The perfect cell's atoms moved by up to 0.03 Å, which gained 0.18 eV, and the defect's structures were given the same moves beforehand. The valence-band top is the perfect cell's highest level, moved by r²SCAN's step from its k-point to the true top. The gap of 5.12 eV is HSE06's by our DFT code on r²SCAN's structure, plus the 0.09 eV by which relaxing widened it at the cell's k-point.", "With r²SCAN, VASP also relaxed the states that are stable or nearly so in a larger supercell, of 190 atoms whose images lie 13.7 Å apart, and corrected them likewise. That changed their energies by −0.02 eV at +1 and −0.03 eV at 0. HSE06 wasn't run in that cell, and its energies at those charges are given the same changes.", "As the Fermi level rises through the gap, the defect's charge goes from +1 to 0. (+1/0) lies 4.32 eV above the valence-band top and 0.80 eV below the conduction-band bottom. No negative state was found to be stable in the gap (but no starting structure put a second electron into the first one's distortion).", "Counting from the valence-band top, the study from r²SCAN's energies, in HSE06's gap of 5.03 eV on r²SCAN's structure, has (+1/0) at 4.29 eV. That study's energy at a charge of 0 isn't plain r²SCAN's, whose self-interaction tends to spread a carrier. The trapped electron's energy is taken from its orbital, as calculated in the same structure without that carrier.", "At a charge of +1, it has 2 Li at 2.06 to 2.34 Å and 2 Nb at 2.14 to 2.27 Å, where O had 2 Nb at 1.86 to 2.13 Å and 2 Li at 2.07 to 2.25 Å. At a charge of 0, with one unpaired electron and 69% of the atoms' spin on one Nb, it has 2 Li at 2.01 to 2.34 Å and 2 Nb at 2.15 to 2.21 Å, where O had 2 Nb at 1.86 to 2.13 Å and 2 Li at 2.07 to 2.25 Å.", "The defect's own relaxation in HSE06 gained 0.01 eV at +1 and 0.02 eV at 0. With self-interaction taken out, the study in r²SCAN traps an electron 0.74 eV from the conduction-band bottom, at a charge of 0. Methods can differ by half an eV or more on such a carrier, even on one structure.", "At a charge of 0 the defect can capture a hole from the valence-band top, which frees 4.32 eV. The atoms then move, by 1.4 amu^½ Å in mass-weighted distance, and give 0.86 eV to phonons, so the emission peaks at 3.46 eV. Of that relaxation, 0.34 eV is the correction for the cell's size, mostly for the ions' polarisation beyond it. The motion and its forces are only those within the cell. By the forces that set off that motion, the phonons' mean energy is 91 meV, and so the Huang–Rhys factor is 9.4. That makes the band 0.66 eV wide at half its height in the cold, and 0.68 eV at 300 K. The two states' parabolas cross 3.5 eV up, which is the classical barrier to capture without light. Any error in HSE06's gap passes into these energies. Stiff modes rule the phonons' mean energy, so the Huang–Rhys factor is a lower bound. In our one test, HSE06 put the emission of C in GaN 0.6 eV too low."]}, "run_times": {"this_property": ["Our DFT code, r²SCAN single point (10 atoms, 108 k-points): 6 s on 4 vCPUs (AMD EPYC).", "Our DFT code, HSE06 single point with band energies (10 atoms, 4×4×4 k-mesh, bands at 5 k-points): 23 s on 16 vCPUs (AMD EPYC).", "Our DFT code, r²SCAN single point with band energies (10 atoms, 6×6×6 k-mesh, bands at 4 k-points): 8 s on 4 vCPUs (AMD EPYC).", "Our DFT code, r²SCAN DFPT Γ-point phonons, permittivity and Born charges with their ground state (10 atoms, 108 k-points, 108-point k-mesh for the density and further k-points of its own for the field's response): 26 s on 4 vCPUs (AMD EPYC 9R45).", "pydefect, finite-size charge corrections, 20 runs: 2 to 3 s each on 4 vCPUs, summing to 48 s.", "Its runs, timed or not, include those on the perfect crystal, and the semilocal search for the defect's structures."]}}